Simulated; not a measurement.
{"formula": "Sr2TiVO6", "space_group": "C2/m", "property": "band gap and magnetic moments under pressure", "method": {"name": "r²SCAN+U (U = 1.4 eV on Ti and 1 eV on V), from cells of slightly less and more volume with the shape and atoms relaxed, at 0 K", "program": "dft", "known_error": "In our tests of r²SCAN on nine mostly stiff crystals without moments, the gap's dE/d ln V was on average 1.0 eV from the measured one and its dE/dP 7 meV per GPa, though a soft crystal's error per GPa can be many times that, and those tests say nothing of a magnet's slopes."}, "notes": ["The remaining notes are on the crystal's structure and ground state.", "r²SCAN+U can choose the wrong magnetic order, or give one to a crystal that really has none.", "A U can give moments to a compound with one d electron that really has none, as it does the metal SrVO₃, and VO₂, whose ions really pair.", "With a U, an order of the d orbitals can distort a crystal far more than it really does."], "caution": "Some of these results are doubtful; see the notes after them.", "values": {"gap_slope_with_pressure_meV_per_GPa": -11.6, "gap_slope_with_log_volume_eV": 2.2, "least_direct_gap_slope_with_log_volume_eV": 1.26, "log_moment_slope_with_log_volume": 0.54, "hydrostatic_bulk_modulus_GPa": 189}, "structure": {"cell": {"a": 9.515, "b": 5.499, "c": 5.451, "beta": 124.85}, "sites": [["Sr", "4i", 0.2503, 0, 0.7503], ["Ti", "2a", 0, 0, 0], ["V", "2d", 0, 0.5, 0.5], ["O", "4i", 0.2493, 0, 0.2552], ["O", "8j", 0.0031, 0.2519, 0.749]], "relaxed_in": "r²SCAN+U (U = 1.4 eV on Ti and 1 eV on V)", "starting_structure": "a calculated one from the Alexandria database"}, "ground_state": {"method": "r²SCAN+U", "program": "dft", "energy_above_hull_meV_per_atom": 9, "band_gap_eV": 0.39, "magnetic_order": "antiferromagnetic"}, "notes_on_the_results": {"notes": ["With 1% less and more volume (steps of 0.01 in ln V), and the shape and atoms relaxed, in the same magnetic order, the pressure changes by +1.93 and −1.85 GPa, which is a bulk modulus of 189 GPa. Each 1% of volume changes a by 0.35%, b by 0.32% and c by 0.32%, and the angles too.", "The r²SCAN+U gap changes by −22 meV when squeezed and by +22 meV when stretched, so dE/d ln V is 2.20 eV and dE/dP is −11.6 meV per GPa.", "The least direct gap changes by −11 meV when squeezed and by +14 meV when stretched, so its dE/d ln V is 1.26 eV and its dE/dP is −6.7 meV per GPa.", "The integral of the spin density's size, which is 0.11 μB per atom, changes by −0.54% when squeezed and by +0.54% when stretched, so d ln m/d ln V is 0.54.", "Its elastic constants didn't settle whether the structure is mechanically stable, and these results are for it with its symmetry kept.", "The remaining notes are on the crystal's structure and ground state.", "The crystal's structure is within 0.1 Å of space group Fm-3m.", "The crystal's relaxation began in space group Fm-3m with 10 atoms in the primitive cell, and didn't keep that symmetry."]}, "run_times": {"this_property": ["r²SCAN+U relaxation in a fixed cell, 7 runs (20 atoms, 192 k-points, spin-polarised): from 34 s (1 step) to 80 s (5 steps) on 16 vCPUs, summing to 6.8 min.", "r²SCAN+U single point with band energies, 3 runs (20 atoms, 192 k-points, bands at 62 k-points, spin-polarised): 25 to 36 s each on 16 vCPUs (AMD EPYC), summing to 91 s.", "Together these used 2.2 vCPU-hours."]}}